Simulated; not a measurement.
{"formula": "BaRhPdSb2", "space_group": "P4/nmm", "property": "plasma frequency and Fermi velocity", "method": {"name": "r²SCAN", "program": "The DFT code and BoltzTraP2 26.3.1", "known_error": "In our tests on 28 metals, its plasma frequencies missed the measured ones by 13% in the median and were mostly too high, most of all in the magnets Fe and FeSn, at 1.7 and 2.6 times the measured."}, "notes": ["BoltzTraP2 interpolated the bands from 3780 irreducible k-points. The sums over the Fermi surface are at 300 K, without spin–orbit coupling. The plasma frequency is Drude's, unscreened. All electrons are taken to have one mean free path λ, which isn't calculated. Correlations that make electrons heavier are left out."], "caution": "The crystal's structure or ground state is in some doubt; see the notes after the results.", "structure": {"origin_choice": 2, "cell": {"a": 4.697, "c": 10.887}, "sites": [["Ba", "2c", 0.25, 0.25, 0.2471], ["Rh", "2a", 0.75, 0.25, 0], ["Pd", "2c", 0.25, 0.25, 0.6294], ["Sb", "2b", 0.75, 0.25, 0.5], ["Sb", "2c", 0.25, 0.25, 0.8844]], "relaxed_in": "r²SCAN", "starting_structure": "a calculated one from the Open Quantum Materials Database"}, "values": {"plasma_frequency_eV": 3.89, "rms_fermi_velocity_1e5_m_per_s": 4.79, "resistivity_times_mean_free_path_1e-16_ohm_m2": 16.5, "lowest_plasma_frequency_eV": 1.13, "highest_plasma_frequency_eV": 4.7, "resistivity_times_mean_free_path_along_best_axis_1e-16_ohm_m2": 11.4, "resistivity_times_mean_free_path_along_worst_axis_1e-16_ohm_m2": 173}, "ground_state": {"method": "r²SCAN", "program": "dft", "energy_above_hull_meV_per_atom": 32, "magnetic_order": "none"}, "notes_on_the_results": {"notes": ["The plasma frequency is 4.70 eV in the ab plane and 1.13 along c, with a root mean square of 3.89. On their own k-mesh, these sums have 0.61 states per eV and atom at the Fermi level.", "The resistivity times λ is 11.4 × 10⁻¹⁶ Ω m² in the ab plane and 173 along c, with a harmonic mean of 16.5.", "The remaining notes are on the crystal's structure and ground state.", "Another structure of this formula, one from OQMD in space group P4/nmm too but with its atoms arranged differently, lies 31 meV per atom below the crystal."]}, "run_times": {"this_property": ["r²SCAN single point with band energies (10 atoms, 196 k-points, bands at 40 k-points): 15 s on 4 vCPUs (AMD EPYC).", "r²SCAN single point with band energies, 13 runs (10 atoms, 196 k-points): from 9 s (bands at 93 k-points) to 67 s (bands at 1,260 k-points) on 16 vCPUs, summing to 6.0 min.", "BoltzTraP2, band interpolation and Boltzmann transport, 5 runs (10 atoms): from 3 s (6 bands, 40 irreducible k-points) to 16 s (7 bands, 1,440 irreducible k-points) on 4 vCPUs (Intel Xeon), summing to 33 s.", "BoltzTraP2, band interpolation and Boltzmann transport (10 atoms, 7 bands, 3,780 irreducible k-points): 74 s on 32 vCPUs (AMD EPYC).", "Together these used 2.3 vCPU-hours."]}}